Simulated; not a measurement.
{"film": "amorphous In–Ga oxide (In:Ga = 3:1)", "defect": "an oxygen vacancy", "method": "Plane-wave PAW DFT in VASP 6.6.1, with the potentials In_d, Ga_d_GW, Zn, O and H, at 450 eV, in a periodic amorphous cell of about 72 metal atoms, made self-consistent at the one k-point (¼, ¼, ¼). Each run begins with a rough one in PBEsol, which in a charged cell gives a BRMIX warning, as it starts from neutral atoms. Every run is a single point at a structure that r²SCAN relaxed in our DFT code, in a cell that a learned potential had quenched. A defect's structure is a minimum from a search about one site. It needn't be the lowest there, nor its charge the stable one. The cell has one defect for about 100 O, and a uniform background cancels any charge. Its O are matched to the perfect film's by the least movement, which also names any vacant site, and a distance from the defect is from the nearest of that site and its H. The O K edge is the absorption of X-rays by one O's 1s electron, in the dipole approximation, as the mean of three polarisations. The cell is made self-consistent, without spin, with a whole 1s electron or half of one taken from that O and from the cell, in the meta-GGA r²SCAN or LAK. With that density held, the empty levels are found at four special k-points. A line's energy is its level, plus the cost in total energy of the whole hole in the same functional, plus one constant for each method, which puts crystalline ZnO's highest peak at 537.6 eV, the median of seven published spectra, which span 1.1 eV. Lines are Gaussians, 1 eV wide at half height, and there are no vibrations or excitations of a second electron. Everything is for 528 to 548 eV. The edge is where the cross-section first reaches 0.25 Mb, the mean energy is weighted by it, and a peak is a maximum that stands out by 3% of the highest. An initial-state shift is the depth of r²SCAN's 1s level with no hole, less the mean in the perfect cell. For that, the levels of the half of the atoms that lie furthest from the defect are aligned with the perfect cell's. The O is the hydroxyl's, or at a vacancy the one within 4 Å whose level the vacancy changes most, up or down. It's compared with the O at the same site of the perfect film. A film's spectrum would be the mean over all its O. In, Ga and Zn count as bonded to O within 2.65, 2.35 and 2.5 Å, and to H within 2.45, 2.2 and 2.25, and H to O within 1.3.", "film's_making": "The film is modelled by 8 cubic, periodic and stoichiometric cells of 180 atoms, with no surface and no hydrogen of their own. A learned potential cooled each from a melt, at 10 K/ps from 1,900 to 700 K, at no pressure. r²SCAN relaxed the cells to zero pressure, though a cube keeps a shear stress of about 1 GPa, and aged them: it put a vacancy (neutral, and +2) or a proton at each O, or a hydride beside each metal atom, relaxed, undid that and relaxed again, and kept any form that was over 0.04 eV lower with no O–O or metal–metal bond. A wider search can still find lower ones. A sputtered or ALD film isn't made so, and its structure may differ.", "known_errors": "At three sites in r²SCAN with a whole hole, a 3×3×3 mesh in place of the four k-points changed the cross-section by 1% on average, and moved the edge and peaks by at most 0.1 eV, though a faint peak can come or go. No larger cell was tried, and no second code has repeated a spectrum.", "lab_check": "Six measured peaks of crystalline β-Ga₂O₃, In₂O₃ and Mg(OH)₂ were compared with our nearest ones. On the scale that we had fixed beforehand, from the highest peaks of ZnO and MgO, r²SCAN's with a whole hole were 1.0 eV off on average, or 30% of the peaks' spacing, which misses our bar of 15%. That matched different peaks of MgO, so after seeing the spectra we set the scale here on ZnO alone. On it the miss is 0.5 eV (15%) with a whole hole in either functional, which is no fresh test. Half a hole does as well on the oxides, but gives no separate first peak in the hydroxide. The heights weren't checked, and we found no measured spectrum of a film like these or of a defect.", "series": "O K edges: oxygen vacancies in amorphous In–Ga oxide (In:Ga = 3:1)", "cell": {"name": "cell 7, site 99", "atoms_with_no_defect": "In54 Ga18 O108", "side_Å": 13.26, "film's_density_g/cm³": 6.51}, "charge": "0", "metals_about_the_vacant_site_in_the_perfect_film": "In3", "atoms_within_4_Å_of_the_defect_or_described_below,_by_their_numbers_in_this_cell,_xyz_in_Å": "the vacant site: 0.00 0.00 0.00; In 36: -1.26 -0.99 -0.14; In 42: 1.62 -0.74 0.43; In 12: 0.31 1.61 -1.55; O 175: -1.61 0.61 -1.69; O 82: 2.15 0.94 -0.67; O 99: 1.56 -0.28 2.49; O 173: -0.70 -2.07 -2.02; O 100: 1.64 -2.89 -0.33; O 150: -1.38 -3.08 0.63; O 135: -1.43 2.87 1.32; O 80: -3.29 -0.93 0.66; O 166: 0.88 3.36 -0.44; O 154: -1.37 -1.29 3.07; Ga 63: 0.42 -1.55 3.24; O 145: 1.39 0.79 -3.42; In 34: -1.17 -0.72 -3.54; Ga 61: 0.34 -3.77 0.80; O 108: 3.63 -1.39 0.69", "about_this_form": ["In r²SCAN this form's highest filled level lies 0.3 to 0.7 eV under the conduction edge. "], "O": "atom 175", "is": "the most changed O within 4 Å", "neighbours_(and_how_many_O_each_metal_has)": "In at 2.17 Å (5 O), In at 2.19 Å (5 O), In at 2.26 Å (4 O), In at 2.32 Å (5 O)", "from_the_defect_Å": 2.41, "in_the_perfect_film": "In at 2.10 Å (5 O), In at 2.20 Å (5 O), In at 2.24 Å (5 O), In at 2.36 Å (6 O)", "moved_from_there_Å": 0.29, "initial-state_shift_in_r²SCAN_eV": 0.68, "of_which_the_change_from_the_perfect_film_eV": 0.45, "absorption_in_the_perfect_film": {"cross-section_in_Mb_at_every_0.5_eV_from_528_eV": {"r²SCAN, whole hole": "0.00 0.00 0.00 0.00 0.01 0.03 0.08 0.24 0.57 0.94 1.18 1.26 1.05 0.70 0.57 0.55 0.48 0.45 0.43 0.46 0.56 0.65 0.68 0.70 0.66 0.58 0.51 0.45 0.42 0.38 0.34 0.31 0.27 0.27 0.27 0.26 0.25 0.28 0.32 0.36 0.38", "r²SCAN, half a hole": "0.00 0.00 0.00 0.01 0.02 0.06 0.14 0.30 0.53 0.86 1.25 1.45 1.24 0.88 0.76 0.68 0.57 0.53 0.52 0.60 0.73 0.77 0.80 0.80 0.76 0.70 0.66 0.62 0.57 0.49 0.42 0.36 0.33 0.33 0.30 0.28 0.29 0.32 0.36 0.39 0.40", "LAK, whole hole": "0.00 0.00 0.00 0.00 0.01 0.04 0.10 0.27 0.61 0.95 1.16 1.21 1.02 0.70 0.58 0.53 0.45 0.42 0.40 0.43 0.53 0.62 0.65 0.66 0.61 0.55 0.50 0.45 0.42 0.39 0.35 0.32 0.28 0.27 0.27 0.25 0.25 0.28 0.32 0.36 0.39"}, "peaks_in_eV_(and_Mb)": {"r²SCAN, whole hole": "533.4 (1.26), 539.4 (0.70)", "r²SCAN, half a hole": "533.5 (1.45), 539.2 (0.81)", "LAK, whole hole": "533.4 (1.22), 539.4 (0.66)"}, "edge_eV": {"r²SCAN, whole hole": 531.51, "r²SCAN, half a hole": 531.38, "LAK, whole hole": 531.45}, "mean_energy_eV": {"r²SCAN, whole hole": 538.01, "r²SCAN, half a hole": 538.09, "LAK, whole hole": 538.0}}, "absorption_with_the_defect": {"cross-section_in_Mb_at_every_0.5_eV_from_528_eV": {"r²SCAN, whole hole": "0.00 0.00 0.00 0.00 0.01 0.05 0.19 0.46 0.86 1.16 1.17 0.94 0.73 0.61 0.68 0.73 0.58 0.46 0.46 0.46 0.51 0.60 0.62 0.57 0.50 0.43 0.35 0.29 0.29 0.32 0.34 0.38 0.36 0.32 0.34 0.38 0.37 0.33 0.32 0.35 0.36", "r²SCAN, half a hole": "0.00 0.00 0.00 0.01 0.04 0.12 0.27 0.52 0.88 1.22 1.39 1.17 0.85 0.79 0.92 0.85 0.64 0.58 0.57 0.60 0.72 0.80 0.76 0.67 0.60 0.50 0.40 0.37 0.37 0.39 0.44 0.43 0.37 0.37 0.42 0.41 0.37 0.36 0.37 0.37 0.39", "LAK, whole hole": "0.00 0.00 0.00 0.00 0.01 0.07 0.22 0.51 0.91 1.16 1.10 0.88 0.70 0.63 0.70 0.71 0.54 0.45 0.44 0.42 0.47 0.56 0.59 0.54 0.47 0.40 0.34 0.29 0.29 0.32 0.34 0.38 0.37 0.33 0.34 0.38 0.36 0.32 0.32 0.35 0.37"}, "peaks_in_eV_(and_Mb)": {"r²SCAN, whole hole": "532.7 (1.21), 535.4 (0.74), 538.8 (0.63), 543.6 (0.38), 545.6 (0.38)", "r²SCAN, half a hole": "532.9 (1.39), 535.1 (0.93), 538.6 (0.80), 543.2 (0.44), 545.2 (0.42)", "LAK, whole hole": "532.6 (1.17), 535.2 (0.73), 538.8 (0.59), 543.7 (0.38), 545.6 (0.38)"}, "edge_eV": {"r²SCAN, whole hole": 531.14, "r²SCAN, half a hole": 530.94, "LAK, whole hole": 531.06}, "mean_energy_eV": {"r²SCAN, whole hole": 537.88, "r²SCAN, half a hole": 537.79, "LAK, whole hole": 537.84}}, "change_from_the_perfect_film_eV": {"edge": {"r²SCAN, whole hole": -0.38, "r²SCAN, half a hole": -0.44, "LAK, whole hole": -0.39}, "mean energy": {"r²SCAN, whole hole": -0.14, "r²SCAN, half a hole": -0.29, "LAK, whole hole": -0.15}}, "run_times": ["r²SCAN ground state, with core levels and field gradients, in VASP, 2 runs (179 to 180 atoms): 654 to 833 s each on 16 vCPUs (AMD EPYC, Intel Xeon).", "r²SCAN single point with a core hole, and its absorption at that density, in VASP, 2 runs (179 to 180 atoms): 2,625 to 2,692 s each on 16 vCPUs (Intel Xeon).", "r²SCAN single point with half a core hole, and its absorption at that density, in VASP, 2 runs (179 to 180 atoms): 2,679 to 3,302 s each on 16 vCPUs (AMD EPYC).", "LAK single point with a core hole, and its absorption at that density, in VASP, 2 runs (179 to 180 atoms): 1,749 to 3,453 s each on 16 vCPUs (Intel Xeon).", "LAK ground state, with core levels and field gradients, in VASP, 2 runs (179 to 180 atoms): 659 to 831 s each on 16 vCPUs (AMD EPYC, Intel Xeon)."]}